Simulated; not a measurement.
{"formula": "La2CoInBi", "space_group": "P4/mmm", "property": "optical response and colour of a metal", "method": {"name": "r²SCAN+rVV10", "program": "dft", "known_error": "In our tests on 21 metals, its reflectance near 633 nm missed the measured one by 4 percentage points in the median, but by 19 to 28 in copper, TiN and AuAl₂, and in an earlier test by 38 in VN."}, "notes": ["The spectrum is that of independent particles, without local fields or spin–orbit coupling. The free electrons' damping isn't calculated, but taken as 0.1 eV. The transitions between bands are smeared by 0.1 eV, and their lifetimes, which would smooth peaks and dips, are left out.", "A reflectance is a flat surface's at normal incidence, and the colour is that of its mirror reflection in daylight. They and ε are means over polarisations. The film is free-standing and has that mean ε, and the sunlight is AM1.5G. The sphere is far smaller than the wavelength, and a value for a range is a mean over photon energy.", "r²SCAN+rVV10 misplaces the f levels of La, so the transitions from or to them are unreliable.", "The lowest plasmon is taken as the first energy at which ε₁ rises through zero with an ε₂ under 2, or under 5 if that zero is sharp. The strongest peak of energy loss can lie far higher. Over 8 eV ε₁ often grazes zero, so the plasmon can be many eV wide, and another zero could have counted. Its energy hasn't been tested against measurement.", "The remaining notes are on the crystal's structure and ground state.", "r²SCAN puts the magnetic metals Cr, Fe and Co too low in energy beside many of their compounds, so one that has been made can seem unstable, most of all where that element is among its competing phases."], "values": {"unscreened_plasma_energy_of_free_electrons_eV": 3.59, "least_unscreened_plasma_energy_over_polarisations_eV": 3.22, "polarisation_of_plasmon_and_onset": "across c", "lowest_plasmon_eV": 12.6, "interband_onset_eV": null, "reflectance_percent": {"450 nm": 52, "550 nm": 52, "633 nm": 54, "650 nm": 54}, "permittivity_at_633_nm": {"ε1": 4.4, "ε2": 22}, "interband_ε2": {"0.5 eV": 22, "0.75 eV": 20, "1 eV": 17, "1.25 eV": 20, "1.5 eV": 24, "2 eV": 21, "3 eV": 18, "5 eV": 7.2}, "colour_CIELAB": {"L*": 77, "a*": 1, "b*": 0, "C*": 1}, "sunlight_absorbed_by_an_opaque_piece_percent": 48, "daylight_through_a_10_nm_film_percent": 22, "width_of_hyperbolic_range_eV": 0.0, "absorption_of_a_small_sphere_in_water_um2_per_um3": {"400 to 700 nm": 12, "700 to 1350 nm": 3.8}, "mean_interband_ε2_from_800_to_2500_nm": 20}, "structure": {"cell": {"a": 5.239, "c": 4.933}, "sites": [["La", "2e", 0, 0.5, 0.5], ["Co", "1b", 0, 0, 0.5], ["In", "1a", 0, 0, 0], ["Bi", "1c", 0.5, 0.5, 0]], "relaxed_in": "r²SCAN+rVV10", "starting_structure": "a calculated one from the Alexandria database"}, "ground_state": {"method": "r²SCAN+rVV10", "program": "dft", "energy_above_hull_meV_per_atom": 157, "magnetic_order": "none"}, "notes_on_the_results": {"notes": ["The free electrons' plasma energy is 3.59 eV (3.8 across c and 3.2 along c). The plasmon is given for light polarised across c, where the crystal conducts best. That polarisation's ε₁ first rises through zero at 0.82 eV, but with an ε₂ of 25 that is too damped to count as a plasmon. The lowest zero that is sharp, or has little loss, is the plasmon at 12.60 eV.", "Up to 8 eV, the mean ε₂ of the transitions between bands has a local peak of 25 at 1.6 eV. For light polarised across c, the ε₂ of the transitions between bands is already over 1 at 0.3 eV, the lowest energy that is looked at, so no onset is given. A clear window, in which it stays under 1 just above the plasmon, is looked for only where the plasmon lies under 5 eV.", "At 633 nm, by axis, ε is −1.1 + 26i across c and 16 + 14i along c. Depending on the polarisation, it reflects 59% across c and 44% along c, a contrast of 14 points by the unrounded values.", "The absorption of a small sphere of it in water has no strong, clear peak between 0.5 and 5 eV, but rises to 74 μm² per μm³ by 5 eV. The sphere's plasmon needs ε₁ near −3.5 and a small ε₂.", "From 2.76 eV to 3.38 eV, ε₁ is negative for one polarisation and positive for another, and that is the widest of several such stretches. But to count as hyperbolic it has to be larger in size than ε₂ in both, and no such range is 0.05 eV wide. Within that stretch it comes nearest at 2.93 eV, where ε is −3.3 + 19i across c and 3.1 + 18i along c."]}, "run_times": {"this_property": ["r²SCAN+rVV10 single point with independent-particle optics (5 atoms, 432 k-points, 102 bands, k·p interpolation between the k-points): 64 s on 4 vCPUs (AMD EPYC)."]}}